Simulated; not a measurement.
{"formula": "KTlCuBr4", "space_group": "P2_1/m", "property": "effective masses", "method": {"name": "r²SCAN+rVV10 without spin–orbit coupling or phonons, as the bare bands' conductivity masses, averaged over each edge's carriers at 300 K", "program": "The DFT code and BoltzTraP2 26.3.1", "known_error": "We have no test on magnets or on bands as narrow as its holes', whose masses depend strongly on the functional, and whose real carriers often hop as small polarons."}, "notes": ["A carrier's mass is the harmonic mean over directions.", "The distance to the next band is the least at one k-point, among the states within 0.1 eV of the edge.", "The masses are averaged over magnetic domains.", "Spin–orbit coupling on its heavy atoms can change the masses markedly.", "The moments are held in their order, which a real crystal may have lost at 300 K. Another order, even of nearly the same energy, can halve or double a heavy mass.", "The remaining notes are on the crystal's structure and ground state.", "r²SCAN binds monovalent Cu in halides too weakly against divalent Cu and the metal, by 0.3 to 0.5 eV for each Cu atom in our tests against measurement. So it makes the real CuCl, CuBr and CuI unstable, and halides with less Cu too stable.", "Without a U, the gap in r²SCAN+rVV10 of a compound with moments on an open d shell can be several times too narrow.", "r²SCAN+rVV10 can choose the wrong magnetic order, or give one to a crystal that really has none."], "caution": "Some of these results are doubtful; see the notes after them.", "values": {"electron_mass_mₑ": 1.8, "electron_masses_by_direction_mₑ": {"along b": 0.62, "at 17° from c": 18, "at 17° from the normal to the bc plane": 45}, "electron_density_of_states_mass_mₑ": 4.3, "effective_density_of_conduction_states_at_300_K_per_cm3": 2.3e+20, "distance_to_the_next_conduction_band_of_its_spin_eV": 0.0, "hole_mass_mₑ": 3.4, "hole_masses_by_direction_mₑ": {"at 3° from a": 2.5, "at 3° from the normal to the ab plane": 2.8, "along b": 7.5}, "hole_density_of_states_mass_mₑ": 4.3, "effective_density_of_valence_states_at_300_K_per_cm3": 2.3e+20, "distance_to_the_next_valence_band_of_its_spin_eV": 0.0}, "structure": {"cell": {"a": 7.256, "b": 6.762, "c": 9.18, "beta": 108.42}, "sites": [["K", "2e", 0.2313, 0.25, 0.0484], ["Tl", "2e", 0.3027, 0.25, 0.5833], ["Cu", "2e", 0.7934, 0.25, 0.2085], ["Br", "2e", 0.5836, 0.25, 0.3676], ["Br", "2e", 0.6173, 0.25, 0.9358], ["Br", "4f", -0.0228, 0.0055, 0.7284]], "relaxed_in": "r²SCAN+rVV10", "starting_structure": "a calculated one from the Alexandria database"}, "ground_state": {"method": "r²SCAN+rVV10", "program": "dft", "energy_above_hull_meV_per_atom": 34, "magnetic_order": "antiferromagnetic"}, "notes_on_the_results": {"notes": ["The gap of these bands, 0.22 eV, is well under HSE06's, 1.37, but HSE06 can overstate the gaps of such compounds, so either may be the nearer.", "The magnetic cell is twice as large as the crystal's primitive cell. That folds the bands, so the next band can be the same one, brought from another wavevector.", "The remaining notes are on the crystal's structure and ground state.", "The ground state's band edges weren't searched for again with spin–orbit coupling, so its gap with that may be too wide."]}, "run_times": {"this_property": ["r²SCAN+rVV10 single point with band energies, 8 runs (28 atoms, 48 k-points, spin-polarised): from 33 s (bands at 1 k-point) to 4.6 min (bands at 280 k-points) on 16 vCPUs, summing to 20 min.", "BoltzTraP2, band interpolation and Boltzmann transport (28 atoms, 18 bands, 544 irreducible k-points): 5 s on 4 vCPUs (AMD EPYC).", "Together these used 5.3 vCPU-hours."]}}